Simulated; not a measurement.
{"material": "P4/mmm Ba₂Nb₅O₉(001) on Pm-3m HoHg(100)", "family": "joints between two conductors", "design": {"substrate": "HoHg", "film": "Ba2Nb5O9", "fit": 1}, "method": "One abrupt interface between two stoichiometric slabs in vacuum, at 0 K, with the film strained to the substrate. Indices are on the axes of each space group's standard setting. Each crystal was relaxed beforehand in r²SCAN+rVV10 in VASP. The learned potential PET-MAD ranked its faces and endings, and with D3 chose the arrangement, and but for magnetic metals and some other magnets set the film's thinning and inner displacements and each slab's far face, which DFT holds as they are. r²SCAN+rVV10 in our DFT code (PAW, 480 eV, dipole correction) relaxed up to 6 Å on each side of the interface, and the same atoms of each slab alone, for up to three pairs of endings. The values are those of the pair with the highest work of separation less the cost of its two cuts, which is the potential's less what the bare slabs gain in DFT.", "check_against_measurements": {"summary": "The works were compared with published values for 30 pairs. The 6 pairs of solid elements, whose values rest on estimated surface energies, were 0.27 J/m² off (root mean square), but the 24 of a metal on a carbide, nitride or boride, mostly measured as liquid drops and then raised by 28% (the median by which the solid metals' calculated surface energies exceed their liquids' measured surface tensions), were 1.3 J/m² too high on average, and their differences hardly beat predicting none (1.15 against 1.26 J/m²). The work functions of 41 faces, nearly all of elements, were 0.31 eV off, and 0.11 eV too low on average. Works between other compounds, and the distance, are unchecked. About a fifth of the library was added after this comparison: most of its magnets, ordered alloys and semimetals, every crystal of over 24 atoms, and those with Pr, Nd or a noble gas.", "properties": {"work of separation": {"bar": "missed, with an error in a change of 1.18 J/m², against a bar of 0.45 and 1.44 for predicting no change", "least_change_taken_as_resolved": "1.45 J/m²"}, "contact potential": {"bar": "missed, with an error in a change of 0.41 eV, against a bar of 0.30 and 0.82 for predicting no change", "least_change_taken_as_resolved": "0.45 eV"}}}, "known_limit": "Where our DFT code holds a lanthanide's 4f shell in the core, it uses pslibrary's PAW files with an added f projector. That projector was set by agreement with VASP, so a repeat in VASP isn't wholly independent.", "warnings": ["The 4f electrons of Ho are held in the core, as for a trivalent atom, by pslibrary's PAW files with an added f projector that was set by agreement with VASP.", "Nothing tests how far the two crystals would react in time, or whether this interface could be grown. Other faces, endings or oxygen contents can give very different values."], "caution": "Some of these results are doubtful; see the notes after them.", "substrate": {"formula": "HoHg", "space_group": "Pm-3m", "lattice_lengths_A": [3.66, 3.66, 3.66], "face": "(100)", "cells_in_the_ending": 1, "outer_planes_before_relaxing": "Ho, Hg at 1.8 Å", "on_the_relaxed_bare_face": "each element's outermost atom lies at a depth of 0.0 Å for Ho and 1.5 Å for Hg", "bare_work_function_eV": 3.45}, "film": {"formula": "Ba2Nb5O9", "space_group": "P4/mmm", "lattice_lengths_A": [4.168, 4.168, 12.203], "face": "(001)", "cells_in_the_ending": 1, "outer_planes_before_relaxing": "NbO₂, Nb₂O at 2.1 Å", "on_the_relaxed_bare_face": "each element's outermost atom lies at a depth of 0.0 Å for O, 0.1 Å for Nb and 6.2 Å for Ba", "note": "The lattice lengths are the unstrained crystal's, and the bare levels the strained film's.", "bare_work_function_eV": 2.87}, "fit": "4 cells of Ba₂Nb₅O₉(001) on 5 of HoHg(100), with [010] along [012], in 67.0 Å² and 104 atoms; the film is strained by −1.8% and −1.8% in the plane and +1.4% along its normal", "values": {"work_of_separation_J_per_m2": 2.7, "shortest_distance_across_A": 2.32, "contact_potential_eV": -0.58}, "standard_errors": {}, "definitions": {"work_of_separation_J_per_m2": "The energy to part the interface into two relaxed slabs, with the film still strained.", "shortest_distance_across_A": "The shortest distance between an atom of the substrate and one of the film.", "contact_potential_eV": "The film's work function less the substrate's, on the bare faces that join."}, "search": ["the learned potential PET-MAD, with D3's dispersion, relaxed 32 placings of 4 pairs of endings, and has a work of separation of 2.68 J/m² for this one", "HoHg ends, before relaxing and in one cell of its face, in Ho, Hg at 1.8 Å", "Ba₂Nb₅O₉ ends, before relaxing and in one cell of its face, in NbO₂, Nb₂O at 2.1 Å", "the potential has no spin, and was given Y in place of Ho"], "other_endings": ["in the same DFT with Ba₂Nb₅O₉ ending in BaO, NbO₂ at 2.1 Å, which ranks 1.56 J/m² behind: contact potential −1.26 eV and work of separation 1.14 J/m², with a bare work function of 2.19 eV for Ba₂Nb₅O₉ and O–Ho nearest across (its joined cell's furthest atom, of Hg, moved 1.89 Å; less sure, for a rearranged joined cell)"], "bonding": "shortest distance across 2.32 Å (O–Ho, the film's atom first); contacts within 1.17 times their covalent radii and 0.7 Å of both atoms' shortest: O–Ho 23.9 per nm² at 2.32–2.46 Å, Nb–Hg 4.5 per nm² at 2.98–3.10 Å, Nb–Ho 1.5 per nm² at 3.14 Å", "structure": {"cell_A": [[3.66, 7.32, 0.0], [-7.32, 3.66, 0.0], [0.0, 0.0, 38.4]], "symbols": "Hg Ho Hg Ho Hg Ho Hg Ho Hg Ho Hg Ho Hg Ho Hg Ho Hg Ho Hg Ho Hg Ho Hg Ho Hg Ho Hg Ho Hg Ho Hg Ho Hg Ho Hg Ho Hg Ho Hg Ho Ba O Nb O O O Ba O O Nb Nb Nb O Nb O O Ba O Nb O O O Ba O O Nb Nb Nb O Nb O O Ba O Nb O O O Ba O O Nb Nb Nb O Nb O O Ba O Nb O O O Ba O O Nb Nb Nb O Nb O O", "substrate_atoms": 40, "positions_from_the_learned_potential_A": [[-1.83, 5.48, 6.61], [-3.66, 3.66, 8.29], [-1.83, 5.5, 10.17], [-3.66, 3.66, 12.05], [-1.83, 5.49, 13.88], [-3.63, 3.57, 16.01], [-3.16, 5.54, 18.43], [-2.89, 2.98, 20.3], [-1.83, 9.14, 6.61], [-3.66, 7.32, 8.29], [-1.83, 9.16, 10.17], [-3.66, 7.32, 12.05], [-1.83, 9.15, 13.88], [-3.55, 7.33, 15.89], [-1.88, 9.24, 18.17], [-4.6, 8.43, 20.03], [-5.49, 5.48, 6.61], [-3.66, 10.98, 8.29], [-5.49, 5.5, 10.17], [0.0, 0.0, 12.05], [-5.49, 5.49, 13.88], [3.64, 7.33, 15.87], [-5.72, 5.69, 17.3], [-6.49, 4.79, 20.1], [1.83, 5.48, 6.61], [-0.0, 3.66, 8.29], [1.83, 5.5, 10.17], [0.0, 3.66, 12.05], [1.83, 5.49, 13.88], [0.02, 3.66, 15.3], [1.69, 5.42, 17.27], [-0.7, 3.82, 18.11], [-1.83, 1.82, 6.61], [-0.0, 7.32, 8.29], [-1.83, 1.84, 10.17], [0.0, 7.32, 12.05], [-1.83, 1.83, 13.88], [-0.15, 7.34, 15.95], [1.74, 8.23, 18.29], [-0.94, 6.72, 20.1], [-2.81, 3.0, 31.71], [-0.07, 3.9, 31.79], [-0.07, 3.91, 29.79], [-1.9, 4.82, 29.81], [-0.99, 2.08, 29.81], [-0.07, 3.91, 27.8], [-2.81, 2.99, 27.66], [-1.9, 4.83, 25.73], [-0.98, 2.08, 25.73], [-0.07, 3.91, 25.58], [-1.93, 4.84, 23.61], [-1.0, 2.04, 23.61], [-2.82, 3.0, 23.3], [-0.07, 3.91, 21.29], [-1.88, 4.85, 21.43], [-0.97, 2.07, 21.42], [-0.98, 6.66, 31.71], [1.76, 7.56, 31.79], [1.76, 7.57, 29.79], [-0.07, 8.48, 29.81], [0.84, 5.74, 29.81], [1.76, 7.57, 27.8], [-0.98, 6.65, 27.66], [-0.07, 8.48, 25.73], [0.85, 5.74, 25.71], [1.76, 7.57, 25.56], [-0.04, 8.47, 23.62], [0.86, 5.77, 23.59], [-0.98, 6.65, 23.35], [1.77, 7.57, 21.5], [-0.09, 8.46, 21.43], [0.87, 5.74, 21.33], [-6.47, 4.83, 31.71], [-3.73, 5.73, 31.79], [-3.73, 5.74, 29.79], [-5.56, 6.65, 29.81], [-4.65, 3.91, 29.81], [-3.73, 5.74, 27.8], [-6.47, 4.82, 27.66], [-5.56, 6.66, 25.71], [-4.65, 3.91, 25.72], [-3.73, 5.74, 25.56], [-5.53, 6.64, 23.59], [-4.64, 3.93, 23.61], [-6.48, 4.83, 23.32], [-3.71, 5.75, 21.49], [-5.55, 6.65, 21.32], [-4.69, 3.93, 21.4], [-4.64, 8.49, 31.71], [-1.9, 9.39, 31.79], [-1.9, 9.4, 29.79], [-3.73, 10.31, 29.81], [-2.82, 7.57, 29.81], [-1.9, 9.4, 27.8], [-4.64, 8.48, 27.66], [-3.73, 10.31, 25.71], [-2.82, 7.57, 25.72], [-1.9, 9.4, 25.58], [-3.76, 10.33, 23.6], [-2.83, 7.54, 23.61], [-4.65, 8.48, 23.31], [-1.92, 9.39, 21.48], [-3.75, 10.29, 21.35], [-2.8, 7.56, 21.39]], "relaxed_positions_A": [[-1.83, 5.48, 6.61], [-3.66, 3.66, 8.29], [-1.83, 5.5, 10.17], [-3.66, 3.66, 12.05], [-1.83, 5.49, 13.88], [-3.67, 3.57, 15.84], [-3.25, 5.42, 18.31], [-2.91, 2.87, 20.08], [-1.83, 9.14, 6.61], [-3.66, 7.32, 8.29], [-1.83, 9.16, 10.17], [-3.66, 7.32, 12.05], [-1.83, 9.15, 13.88], [-3.53, 7.32, 15.81], [-1.85, 9.12, 18.07], [-4.66, 8.31, 19.82], [-5.49, 5.48, 6.61], [-3.66, 10.98, 8.29], [-5.49, 5.5, 10.17], [0.0, 0.0, 12.05], [-5.49, 5.49, 13.88], [3.6, 7.33, 15.76], [-5.75, 5.68, 17.14], [-6.53, 4.69, 19.9], [1.83, 5.48, 6.61], [-0.0, 3.66, 8.29], [1.83, 5.5, 10.17], [0.0, 3.66, 12.05], [1.83, 5.49, 13.88], [0.02, 3.68, 15.19], [1.64, 5.33, 17.11], [-0.74, 3.66, 17.95], [-1.83, 1.82, 6.61], [-0.0, 7.32, 8.29], [-1.83, 1.84, 10.17], [0.0, 7.32, 12.05], [-1.83, 1.83, 13.88], [-0.11, 7.35, 15.81], [1.69, 7.96, 18.28], [-0.99, 6.55, 19.89], [-2.86, 2.87, 31.45], [-0.12, 3.78, 31.53], [-0.12, 3.78, 29.53], [-1.95, 4.7, 29.55], [-1.03, 1.95, 29.55], [-0.12, 3.78, 27.54], [-2.86, 2.87, 27.4], [-1.95, 4.7, 25.49], [-1.03, 1.95, 25.48], [-0.12, 3.78, 25.33], [-1.94, 4.7, 23.39], [-1.03, 1.95, 23.38], [-2.86, 2.87, 23.12], [-0.12, 3.78, 21.02], [-1.93, 4.72, 21.25], [-1.02, 1.95, 21.22], [-1.03, 6.53, 31.45], [1.71, 7.44, 31.53], [1.71, 7.44, 29.53], [-0.12, 8.36, 29.55], [0.8, 5.61, 29.55], [1.71, 7.44, 27.54], [-1.03, 6.53, 27.4], [-0.12, 8.35, 25.47], [0.8, 5.61, 25.45], [1.71, 7.44, 25.33], [-0.12, 8.35, 23.37], [0.8, 5.61, 23.35], [-1.03, 6.52, 23.17], [1.72, 7.45, 21.24], [-0.13, 8.34, 21.2], [0.82, 5.61, 21.13], [-6.52, 4.7, 31.45], [-3.78, 5.61, 31.53], [-3.78, 5.61, 29.53], [-5.61, 6.53, 29.55], [-4.69, 3.78, 29.55], [-3.78, 5.61, 27.54], [-6.52, 4.7, 27.4], [-5.61, 6.53, 25.45], [-4.7, 3.78, 25.46], [-3.78, 5.61, 25.33], [-5.61, 6.53, 23.35], [-4.7, 3.79, 23.36], [-6.53, 4.7, 23.15], [-3.76, 5.62, 21.24], [-5.59, 6.52, 21.12], [-4.73, 3.81, 21.18], [-4.69, 8.36, 31.45], [-1.95, 9.27, 31.53], [-1.95, 9.27, 29.53], [-3.78, 10.19, 29.55], [-2.86, 7.44, 29.55], [-1.95, 9.27, 27.54], [-4.69, 8.36, 27.4], [-3.78, 10.18, 25.44], [-2.87, 7.45, 25.46], [-1.95, 9.27, 25.33], [-3.78, 10.18, 23.34], [-2.86, 7.44, 23.35], [-4.7, 8.35, 23.16], [-1.96, 9.27, 21.17], [-3.8, 10.16, 21.13], [-2.85, 7.44, 21.17]], "largest_force_eV_per_A": 0.057}, "notes_on_the_results": {"warnings": ["The joined cell has rearranged, moving an atom of Hg in HoHg by 1.6 Å, and another search could end elsewhere.", "In the joined cell, through much of the slab of HoHg, some distances between neighbours have changed by about 0.4 Å beyond any strain, so it may no longer have the structure that is named."]}, "run_times": ["structure search with the learned potential PET-MAD and D3 (104 atoms): 347 s on 16 vCPUs (AMD EPYC).", "r²SCAN+rVV10 relaxation of a slab in our DFT code, 3 runs (64 to 104 atoms): 201 to 4,224 s each on 16 vCPUs (AMD EPYC).", "r²SCAN+rVV10 single point of a slab in our DFT code, 4 runs (40 to 104 atoms): 124 to 1,032 s each on 16 vCPUs (AMD EPYC).", "r²SCAN+rVV10 relaxation of a slab in our DFT code (40 atoms): 75 s on 16 vCPUs (AMD EPYC).", "r²SCAN+rVV10 relaxation of a slab in our DFT code (104 atoms): 204 s on 16 vCPUs (Intel Xeon).", "r²SCAN+rVV10 single point of a slab in our DFT code (104 atoms): 297 s on 16 vCPUs (AMD EPYC)."]}